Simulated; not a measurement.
{"formula": "Sr2CaAu6", "space_group": "P6/mmm", "property": "relaxed structure and formation energy", "method": {"name": "r²SCAN", "program": "dft", "known_error": "On alloys and other crystals with few anions or none in our tests, it missed measured formation enthalpies by 0.05 eV per atom and volumes by 1.5% on average. Its competing phases and elements may have used any of our builds. Put on one zero, their energies agreed within 0.13 meV per atom in nine of ten, but about one magnetic run in fifty ended in another state."}, "notes": ["A learned potential took the relaxation's first steps, and DFT finished it. No distortion of lower symmetry was looked for, except any that an order of spins or orbitals brings, so the crystal may be unstable against one.", "The values with spin–orbit coupling rest on a further run, with no atom moved. All the others leave it out.", "The hull is built from a list of measured and predicted phases of these elements, in the same method. Most of those were relaxed by a learned potential and then loosely by DFT, which in a few left the potential's cell as it was.", "In our tests the cohesive energies of 22 transition metals missed by 0.4 eV per atom on average, and a compound carries its elements' errors in proportion.", "The states at the Fermi level are averaged over about 0.1 eV.", "The formation energy is relative to fcc Sr (ferromagnetic in r²SCAN, unlike the real metal; the moments lower that metal by about 8 meV per Sr atom), fcc Ca and fcc Au.", "Our list of phases has no other structure of this formula, so none was compared."], "structure": {"cell": {"a": 8.197, "c": 3.794}, "sites": [["Sr", "2c", "1/3", "2/3", 0], ["Ca", "1a", 0, 0, 0], ["Au", "6k", 0.3316, 0, 0.5]], "relaxed_in": "r²SCAN", "before_relaxation": {"source": "a calculated one from the Alexandria database", "space_group": "P6/mmm", "cell": {"a": 8.309, "c": 3.777}, "sites": [["Sr", "2c", "1/3", "2/3", 0], ["Ca", "1a", 0, 0, 0], ["Au", "6k", 0.3315, 0, 0.5]]}}, "values": {"formation_energy_eV_per_atom": -0.764, "energy_above_hull_meV_per_atom": 19, "cohesive_energy_eV_per_atom": 3.68, "band_gap_eV": 0.0, "states_at_fermi_level_per_eV_per_atom": 0.31, "unenhanced_sommerfeld_coefficient_mJ_per_K2_per_mol_of_atoms": 0.73, "density_g_per_cm3": 10.51, "volume_Å3_per_atom": 24.52, "magnetic_order": "none", "formation_energy_with_spin_orbit_eV_per_atom": -0.755, "band_gap_with_spin_orbit_eV": 0.0, "states_at_fermi_level_with_spin_orbit_per_eV_per_atom": 0.33, "dimensions_of_bonding": 3, "is_polar": false, "nearest_neighbours_Å": {"Au–Au": 2.72, "Ca–Au": 3.31, "Sr–Au": 3.33}, "neighbours": {"Sr": "12 Au at 3.33 Å and 2 Sr at 3.79 Å", "Ca": "12 Au at 3.31 Å and 2 Ca at 3.79 Å", "Au": "3 Au (2 at 2.72 and 1 at 2.76 Å), 2 Ca at 3.31 Å and 4 Sr at 3.33 Å"}, "lowest_mixture_of_other_formulas": [{"formula": "SrAu2", "space_group": "Imma", "share_of_atoms": 0.667, "formation_energy_eV_per_atom": -0.793, "structure_is_from": "the Materials Project"}, {"formula": "CaAu2", "space_group": "Imma", "share_of_atoms": 0.333, "formation_energy_eV_per_atom": -0.763, "structure_is_from": "the Materials Project"}], "energy_above_that_mixture_meV_per_atom": 19}, "notes_on_the_results": {"notes": ["The relaxed crystal is itself among the listed phases, one from Alexandria.", "No lower state came from starting with parallel spins."]}, "run_times": {"relaxation_and_ground_state": ["The learned potential PET-MAD, first guess at the structure, which DFT may not use (9 atoms): 12 s on 4 vCPUs (AMD EPYC).", "r²SCAN single point, 5 runs (9 atoms): from 9 s (225 k-points, light settings) to 18 s (468 k-points) on 4 vCPUs (AMD EPYC), summing to 68 s.", "r²SCAN relaxation, 2 runs (9 atoms, 5 steps): 9 s (250 k-points) and 14 s (468 k-points) on 16 vCPUs (AMD EPYC).", "r²SCAN single point with band energies (9 atoms, 275 k-points, bands at 108 k-points): 13 s on 16 vCPUs (AMD EPYC).", "r²SCAN single point with density of states (9 atoms, 128 k-points, 1,024-point k-mesh for the density of states): 23 s on 4 vCPUs (AMD EPYC).", "r²SCAN+SOC single point with density of states (9 atoms, 128 k-points, 1,024-point k-mesh for the density of states): 23 s on 16 vCPUs (AMD EPYC).", "Together these used 23 vCPU-minutes."]}}